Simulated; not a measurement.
{"material": "PtGe₂ on InGaP₂(110)", "family": "semiconductors under one contact", "design": {"semiconductor": "InGaP2", "face": "(110)", "contact": "PtGe2"}, "name": "PtGe₂ on InGaP₂(110)", "semiconductor": "InGaP2", "semiconductor_face": "(110)", "contact": "PtGe2", "contact_structure": "CaCl₂ type", "contact_space_group": "Pnnm", "spin": "none, so any magnetic order is left out", "terminating_element": null, "segregated_element": null, "method": "Periodic cells of alternating semiconductor and contact, each with two interfaces and its own orientation of the contact, which takes the strain. The learned potential PET-MAD chose each cell's endings and arrangement. Our DFT code then relaxed all but the semiconductor's middle in r²SCAN (PAW, 480 eV). A barrier joins r²SCAN's Fermi level to the bulk's HSE06 band edges through the electrostatic potential in that middle, with spin–orbit coupling in the valence edge. It and the interface energy are means of the cell's two interfaces. The interface energy is against the bulk semiconductor and the strained contact, whose strain energy is the learned potential's, at the chemical potentials given, which are in the middle of any range that is left free, and against the pure element for any added atoms. That with no reservoir has each cell at the potentials that favour it least, of those that the two crystals allow with the difference between the two mixed elements held as given. A relaxation has settled once its forces are under 0.12 eV/Å and the next step promises under 0.03 eV, or once they are under 0.35 eV/Å and two steps have gained under 0.03 eV.", "check_against_measurements": {"summary": "The calculated electron barriers were compared with 84 published values, for cleanly laid metals and a few silicides on 16 semiconductors, and their difference between two semiconductors under one contact was 0.42 eV off (root mean square), or 0.38 eV without two partly finished cases. Diamond, SiC, GaN and ZnO were then set aside, as their barriers had been 0.6 to 1.2 eV off in separate checks of changing the contact, and on the other eleven it was 0.30 eV off, against 0.58 eV for predicting none, with barriers that were 0.16 eV too low on average, and nearly 0.4 eV on ZnS, ZnTe and CdTe. The difference between two contacts on one III–V crystal was worse than predicting none, and so was that between two nitrides or other such compounds on Si or Ge. On Ge, counting a later comparison, six of the seven contacts that were calculated under 0.35 eV measure 0.49 to 0.60. The ordered alloys, InAs, GaSb, AlSb, AlP, BP, BAs, BeTe, CdSe, the polar faces of CdS, compound contacts on any of these but Si and Ge, hole barriers, interface energies and the effect of changing the face are unchecked.", "properties": {"electron barrier": {"bar": "missed, with an error in a change of 0.42 eV, against a bar of 0.40 and 1.50 for predicting no change, once two partly finished cases are counted", "least_change_taken_as_resolved": "0.45 eV"}}, "failed": {"a barrier's change between two contacts on one III–V crystal": "an error in a change of 0.22 eV, against a bar of 0.40 and 0.17 for predicting no change", "a barrier's change between two nitrides or other such compounds on Si or Ge": "an error in a change of 0.36 eV, against a bar of 0.40 and 0.26 for predicting no change"}}, "notes": ["every interface is clean and at 0 K; the search lets the outer 3 to 4 Å of each crystal mix, which for a reactive metal can take up most or all of the contact, as that may be only 11 Å thick", "the search is short and can miss the lowest arrangement, and the barriers have no image lowering or band bending", "the k-mesh is shifted to leave out the zone's centre, so states at a band's very edge aren't sampled; a negative barrier means that the Fermi level lies in the band, and its size is rough", "VASP supplied the band edges' small steps from the k-mesh to the true extrema, and the spin–orbit shift", "the two mixed elements' chemical potentials differ as the energies of formation of InP and GaP do, or as nearly as the contact allows", "InGaP₂ is an ordered crystal, which stands for the alloy with equal parts"], "electron_barrier_eV": 1.18, "hole_barrier_eV": 0.55, "hse06_band_gap_eV": 1.73, "interface_energy_J_per_m2": 0.52, "interface_energy_with_no_reservoir_J_per_m2": 0.66, "values_are": "means over the cells", "cells_without_a_result": 0, "barrier_standard_error_eV": 0.1, "barrier_standard_error_is": "from the 0.14 eV by which such a contact's cells usually scatter", "chemical_potentials_against_the_elements_eV": {"In": -0.35, "Ga": -0.64, "P": -0.35, "Pt": -0.49, "Ge": -0.24}, "cells": [{"contact_face": "(010)", "contact_strains_percent": [1.1, -0.8], "area_angstrom2": 68.6, "formula": "Ga18Ge30In21P40Pt17", "electron_barrier_eV": 1.2, "hole_barrier_eV": 0.53, "interface_energy_J_per_m2": 0.5, "rough_electron_barriers_at_the_semiconductors_upper_and_lower_faces_from_the_field_in_its_middle_eV": [1.3, 1.11], "k_mesh": [6, 2, 1], "largest_force_eV_per_angstrom": 0.089, "relaxation_settled": true, "thickest_mixed_layer_angstrom": 0.3, "contact_atoms": 47, "contact_atoms_over_3.6_angstrom_from_the_semiconductors": 24, "structure_from_the_learned_potential": {"lattice_angstrom": [[0.0, 5.714, 0.0], [-12.006, 0.0, 0.0], [-4.51, -2.785, 38.646]], "species": ["Ge", "Ge", "Ge", "Ge", "Ge", "Ge", "Ge", "Ge", "Pt", "Pt", "Pt", "Pt", "Ge", "Ge", "Ge", "Pt", "In", "In", "In", "P", "P", "P", "P", "P", "P", "Ga", "Ga", "Ga", "In", "In", "In", "P", "P", "P", "Ga", "P", "Ga", "P", "Ga", "P", "P", "In", "P", "In", "P", "In", "Ga", "P", "Ga", "P", "Ga", "P", "P", "In", "P", "In", "P", "In", "Ga", "P", "Ga", "P", "Ga", "P", "P", "In", "P", "In", "P", "In", "Ga", "P", "Ga", "P", "Ga", "P", "P", "P", "P", "In", "In", "In", "Ga", "Ga", "Ga", "P", "P", "P", "P", "P", "P", "In", "In", "In", "Ge", "Ge", "P", "Ge", "Pt", "Pt", "Pt", "Pt", "Ge", "Ge", "Ge", "Ge", "Ge", "Ge", "Ge", "Ge", "Pt", "Pt", "Pt", "Pt", "Ge", "Ge", "Ge", "Ge", "Ge", "Ge", "Ge", "Ge", "Pt", "Pt", "Pt", "Pt"], "cartesian_positions_angstrom": [[-4.48, 0.608, -17.067], [-7.518, 0.625, -17.118], [-10.463, 0.519, -16.884], [-1.486, 0.499, -16.842], [-8.916, 3.351, -15.504], [-3.062, 3.352, -15.451], [-5.994, 3.614, -15.451], [-11.985, 3.238, -15.274], [-4.662, 1.545, -14.774], [-7.322, 1.543, -14.81], [-10.211, 1.45, -14.559], [-1.759, 1.452, -14.53], [-11.985, 5.464, -13.928], [-8.627, 5.307, -13.977], [-3.348, 5.318, -13.942], [-6.0, 5.155, -13.372], [-6.001, 2.388, -12.386], [-1.961, 2.672, -12.174], [-10.033, 2.659, -12.194], [-7.912, 4.326, -11.939], [-4.083, 4.33, -11.921], [0.013, 4.341, -11.842], [-5.998, 1.311, -10.053], [-9.983, 1.287, -10.031], [-2.006, 1.286, -10.023], [-4.004, 5.7, -9.966], [-7.99, 5.695, -9.976], [0.009, 5.704, -9.941], [-9.996, 2.844, -8.033], [-2.0, 2.847, -8.029], [-6.001, 2.852, -8.033], [-4.001, 4.398, -7.979], [-7.998, 4.4, -7.983], [-12.0, 4.391, -7.965], [-8.004, 0.0, -6.003], [-10.005, 1.308, -6.003], [-4.002, 0.0, -6.003], [-6.003, 1.308, -6.003], [0.0, 0.0, -6.003], [-2.001, 1.308, -6.003], [-8.004, 4.406, -4.002], [-10.005, 2.857, -4.002], [-4.002, 4.406, -4.002], [-6.003, 2.857, -4.002], [0.0, 4.406, -4.002], [-2.001, 2.857, -4.002], [-8.004, 0.0, -2.001], [-10.005, 1.308, -2.001], [-4.002, 0.0, -2.001], [-6.003, 1.308, -2.001], [0.0, 0.0, -2.001], [-2.001, 1.308, -2.001], [-8.004, 4.406, 0.0], [-10.005, 2.857, 0.0], [-4.002, 4.406, 0.0], [-6.003, 2.857, 0.0], [0.0, 4.406, 0.0], [-2.001, 2.857, 0.0], [-8.004, 0.0, 2.001], [-10.005, 1.308, 2.001], [-4.002, 0.0, 2.001], [-6.003, 1.308, 2.001], [0.0, 0.0, 2.001], [-2.001, 1.308, 2.001], [-8.004, 4.406, 4.002], [-10.005, 2.857, 4.002], [-4.002, 4.406, 4.002], [-6.003, 2.857, 4.002], [0.0, 4.406, 4.002], [-2.001, 2.857, 4.002], [-8.004, 0.0, 6.003], [-10.005, 1.308, 6.003], [-4.002, 0.0, 6.003], [-6.003, 1.308, 6.003], [0.0, 0.0, 6.003], [-2.001, 1.308, 6.003], [-12.012, 4.368, 7.934], [-7.981, 4.402, 7.984], [-4.031, 4.404, 7.991], [-9.989, 2.861, 8.018], [-2.029, 2.856, 8.023], [-6.004, 2.808, 8.082], [-0.007, 5.681, 9.891], [-8.011, 5.717, 9.972], [-4.009, 5.704, 9.995], [-10.026, 1.272, 9.98], [-1.996, 1.267, 9.987], [-6.008, 1.314, 10.162], [-0.012, 4.387, 11.837], [-8.136, 4.288, 11.845], [-3.891, 4.268, 11.876], [-10.118, 2.666, 12.101], [-1.905, 2.651, 12.117], [-6.034, 2.794, 12.345], [-8.722, 5.393, 13.846], [-3.262, 5.371, 13.874], [-5.974, 5.479, 14.062], [-11.996, 5.53, 13.917], [-1.772, 1.522, 14.532], [-10.216, 1.534, 14.514], [-7.322, 1.599, 14.755], [-4.636, 1.596, 14.803], [-11.995, 3.304, 15.267], [-5.98, 3.598, 15.583], [-8.908, 3.466, 15.426], [-3.055, 3.46, 15.475], [-10.49, 0.596, 16.842], [-1.508, 0.598, 16.87], [-7.496, 0.658, 17.084], [-4.465, 0.67, 17.142], [-8.998, 4.451, 17.726], [-12.002, 4.408, 17.619], [-2.982, 4.436, 17.787], [-5.976, 4.485, 17.894], [-7.489, 2.609, 18.648], [-10.499, 2.534, 18.464], [-1.488, 2.519, 18.509], [-4.482, 2.601, 18.734], [-9.036, 5.472, 20.01], [-11.974, 5.463, 19.92], [-2.982, 5.375, 20.128], [-5.987, 5.391, 20.216], [-7.514, 1.579, 20.921], [-10.516, 1.667, 20.827], [-1.477, 1.57, 20.849], [-4.472, 1.545, 21.024]]}, "structure_relaxed_in_r2scan": {"lattice_angstrom": [[0.0, 5.714, 0.0], [-12.006, 0.0, 0.0], [-4.502, -2.761, 38.655]], "species": ["Ge", "Ge", "Ge", "Ge", "Ge", "Ge", "Ge", "Ge", "Pt", "Pt", "Pt", "Pt", "Ge", "Ge", "Ge", "Pt", "In", "In", "In", "P", "P", "P", "P", "P", "P", "Ga", "Ga", "Ga", "In", "In", "In", "P", "P", "P", "Ga", "P", "Ga", "P", "Ga", "P", "P", "In", "P", "In", "P", "In", "Ga", "P", "Ga", "P", "Ga", "P", "P", "In", "P", "In", "P", "In", "Ga", "P", "Ga", "P", "Ga", "P", "P", "In", "P", "In", "P", "In", "Ga", "P", "Ga", "P", "Ga", "P", "P", "P", "P", "In", "In", "In", "Ga", "Ga", "Ga", "P", "P", "P", "P", "P", "P", "In", "In", "In", "Ge", "Ge", "P", "Ge", "Pt", "Pt", "Pt", "Pt", "Ge", "Ge", "Ge", "Ge", "Ge", "Ge", "Ge", "Ge", "Pt", "Pt", "Pt", "Pt", "Ge", "Ge", "Ge", "Ge", "Ge", "Ge", "Ge", "Ge", "Pt", "Pt", "Pt", "Pt"], "cartesian_positions_angstrom": [[-4.486, 0.558, -17.079], [-7.527, 0.575, -17.103], [-10.473, 0.494, -16.912], [-1.481, 0.46, -16.894], [-8.97, 3.287, -15.482], [-3.017, 3.294, -15.446], [-6.0, 3.529, -15.462], [-11.98, 3.286, -15.328], [-4.664, 1.463, -14.758], [-7.317, 1.456, -14.772], [-10.321, 1.404, -14.565], [-1.65, 1.408, -14.558], [-11.99, 5.355, -13.873], [-8.733, 5.261, -13.983], [-3.255, 5.274, -13.961], [-5.996, 5.112, -13.44], [-5.994, 2.398, -12.392], [-1.947, 2.623, -12.196], [-10.043, 2.615, -12.206], [-7.921, 4.359, -11.961], [-4.068, 4.358, -11.948], [0.011, 4.306, -11.787], [-5.998, 1.326, -10.055], [-9.984, 1.295, -10.02], [-2.009, 1.293, -10.017], [-4.008, 5.712, -9.975], [-7.987, 5.71, -9.982], [0.007, 5.717, -9.92], [-9.99, 2.854, -8.02], [-2.007, 2.855, -8.019], [-6.0, 2.86, -8.022], [-4.005, 4.407, -7.991], [-7.994, 4.408, -7.994], [-12.002, 4.39, -7.962], [-8.004, 0.0, -6.003], [-10.005, 1.308, -6.003], [-4.002, 0.0, -6.003], [-6.003, 1.308, -6.003], [0.0, 0.0, -6.003], [-2.001, 1.308, -6.003], [-8.004, 4.406, -4.002], [-10.005, 2.857, -4.002], [-4.002, 4.406, -4.002], [-6.003, 2.857, -4.002], [0.0, 4.406, -4.002], [-2.001, 2.857, -4.002], [-8.004, 0.0, -2.001], [-10.005, 1.308, -2.001], [-4.002, 0.0, -2.001], [-6.003, 1.308, -2.001], [0.0, 0.0, -2.001], [-2.001, 1.308, -2.001], [-8.004, 4.406, 0.0], [-10.005, 2.857, 0.0], [-4.002, 4.406, 0.0], [-6.003, 2.857, 0.0], [0.0, 4.406, 0.0], [-2.001, 2.857, 0.0], [-8.004, 0.0, 2.001], [-10.005, 1.308, 2.001], [-4.002, 0.0, 2.001], [-6.003, 1.308, 2.001], [0.0, 0.0, 2.001], [-2.001, 1.308, 2.001], [-8.004, 4.406, 4.002], [-10.005, 2.857, 4.002], [-4.002, 4.406, 4.002], [-6.003, 2.857, 4.002], [0.0, 4.406, 4.002], [-2.001, 2.857, 4.002], [-8.004, 0.0, 6.003], [-10.005, 1.308, 6.003], [-4.002, 0.0, 6.003], [-6.003, 1.308, 6.003], [0.0, 0.0, 6.003], [-2.001, 1.308, 6.003], [-12.01, 4.367, 7.934], [-7.981, 4.408, 7.991], [-4.028, 4.41, 7.996], [-9.985, 2.865, 8.01], [-2.028, 2.861, 8.014], [-6.003, 2.822, 8.067], [-0.003, 5.701, 9.869], [-8.003, 5.732, 9.969], [-4.01, 5.723, 9.984], [-10.021, 1.283, 9.978], [-1.993, 1.28, 9.985], [-6.006, 1.336, 10.156], [-0.008, 4.393, 11.803], [-8.127, 4.304, 11.856], [-3.898, 4.291, 11.878], [-10.118, 2.674, 12.099], [-1.899, 2.666, 12.11], [-6.025, 2.801, 12.334], [-8.766, 5.383, 13.851], [-3.221, 5.364, 13.874], [-5.985, 5.48, 14.137], [-12.003, 5.508, 13.876], [-1.757, 1.498, 14.53], [-10.238, 1.508, 14.52], [-7.336, 1.563, 14.802], [-4.634, 1.555, 14.828], [-12.002, 3.353, 15.273], [-5.983, 3.55, 15.561], [-8.991, 3.463, 15.407], [-2.983, 3.455, 15.438], [-10.504, 0.579, 16.85], [-1.487, 0.594, 16.873], [-7.517, 0.624, 17.138], [-4.436, 0.64, 17.165], [-9.035, 4.422, 17.736], [-12.013, 4.381, 17.663], [-2.949, 4.412, 17.768], [-5.958, 4.466, 17.876], [-7.493, 2.608, 18.641], [-10.497, 2.488, 18.463], [-1.485, 2.479, 18.513], [-4.467, 2.583, 18.69], [-9.035, 5.446, 20.022], [-11.978, 5.417, 19.955], [-2.966, 5.35, 20.12], [-5.991, 5.384, 20.214], [-7.526, 1.555, 20.919], [-10.532, 1.624, 20.838], [-1.461, 1.54, 20.871], [-4.438, 1.534, 20.972]]}}, {"contact_face": "(001)", "contact_strains_percent": [-0.8, -3.5], "area_angstrom2": 68.6, "formula": "Ga18Ge34In21P39Pt19", "electron_barrier_eV": 1.16, "hole_barrier_eV": 0.57, "interface_energy_J_per_m2": 0.55, "k_mesh": [6, 2, 1], "largest_force_eV_per_angstrom": 0.092, "relaxation_settled": true, "thickest_mixed_layer_angstrom": 0.5, "contact_atoms": 53, "contact_atoms_over_3.6_angstrom_from_the_semiconductors": 32, "structure_from_the_learned_potential": {"lattice_angstrom": [[0.0, 5.714, 0.0], [-12.006, 0.0, 0.0], [1.85, 0.046, 39.927]], "species": ["Ge", "Ge", "Pt", "Pt", "Ge", "Ge", "Pt", "Ge", "Ge", "Ge", "Pt", "Ge", "Ge", "Pt", "Ge", "Pt", "In", "Ge", "P", "P", "In", "In", "P", "P", "P", "Ga", "P", "Ga", "Ga", "In", "In", "In", "P", "P", "P", "Ga", "P", "Ga", "P", "Ga", "P", "P", "In", "P", "In", "P", "In", "Ga", "P", "Ga", "P", "Ga", "P", "P", "In", "P", "In", "P", "In", "Ga", "P", "Ga", "P", "Ga", "P", "P", "In", "P", "In", "P", "In", "Ga", "P", "Ga", "P", "Ga", "P", "P", "P", "P", "In", "In", "In", "Ga", "Ga", "Ga", "P", "P", "P", "P", "In", "In", "P", "P", "Pt", "In", "Ge", "Pt", "Pt", "Ge", "Ge", "Ge", "Ge", "Ge", "Pt", "Ge", "Pt", "Ge", "Pt", "Pt", "Ge", "Ge", "Ge", "Ge", "Ge", "Ge", "Ge", "Pt", "Pt", "Pt", "Pt", "Ge", "Ge", "Ge", "Ge", "Ge", "Ge", "Ge", "Ge", "Pt", "Pt"], "cartesian_positions_angstrom": [[-4.805, 1.544, -16.894], [-3.295, 5.288, -16.876], [-7.071, 0.566, -16.731], [-1.052, 0.582, -16.724], [-10.802, 1.562, -16.728], [-9.32, 5.266, -16.694], [-4.037, 3.452, -15.37], [-0.335, 4.404, -15.263], [-6.324, 4.437, -15.251], [-7.813, 2.429, -15.179], [-10.076, 3.408, -15.215], [-1.788, 2.385, -15.141], [-4.839, 1.47, -14.114], [-7.083, 0.604, -13.715], [-3.354, 5.233, -13.726], [-1.036, 0.482, -13.651], [-10.444, 1.541, -13.192], [-9.917, 4.576, -13.082], [-7.807, 4.734, -12.091], [-0.118, 4.658, -12.067], [-1.731, 2.581, -12.011], [-6.235, 2.706, -11.972], [-3.921, 4.095, -11.776], [-10.023, 1.412, -10.296], [-5.986, 1.261, -9.927], [-8.061, 5.783, -9.968], [-1.968, 1.234, -9.9], [-11.931, 5.727, -9.938], [-3.966, 5.64, -9.948], [-10.0, 2.792, -8.121], [-6.014, 2.879, -7.995], [-1.985, 2.877, -7.995], [-8.038, 4.41, -8.01], [-11.962, 4.388, -7.981], [-3.999, 4.392, -7.94], [-8.004, 0.0, -6.003], [-10.005, 1.308, -6.003], [-4.002, 0.0, -6.003], [-6.003, 1.308, -6.003], [0.0, 0.0, -6.003], [-2.001, 1.308, -6.003], [-8.004, 4.406, -4.002], [-10.005, 2.857, -4.002], [-4.002, 4.406, -4.002], [-6.003, 2.857, -4.002], [0.0, 4.406, -4.002], [-2.001, 2.857, -4.002], [-8.004, 0.0, -2.001], [-10.005, 1.308, -2.001], [-4.002, 0.0, -2.001], [-6.003, 1.308, -2.001], [0.0, 0.0, -2.001], [-2.001, 1.308, -2.001], [-8.004, 4.406, 0.0], [-10.005, 2.857, 0.0], [-4.002, 4.406, 0.0], [-6.003, 2.857, 0.0], [0.0, 4.406, 0.0], [-2.001, 2.857, 0.0], [-8.004, 0.0, 2.001], [-10.005, 1.308, 2.001], [-4.002, 0.0, 2.001], [-6.003, 1.308, 2.001], [0.0, 0.0, 2.001], [-2.001, 1.308, 2.001], [-8.004, 4.406, 4.002], [-10.005, 2.857, 4.002], [-4.002, 4.406, 4.002], [-6.003, 2.857, 4.002], [0.0, 4.406, 4.002], [-2.001, 2.857, 4.002], [-8.004, 0.0, 6.003], [-10.005, 1.308, 6.003], [-4.002, 0.0, 6.003], [-6.003, 1.308, 6.003], [0.0, 0.0, 6.003], [-2.001, 1.308, 6.003], [-8.003, 4.414, 7.959], [-0.007, 4.373, 7.981], [-3.999, 4.388, 7.989], [-9.984, 2.869, 7.992], [-6.017, 2.867, 8.0], [-2.012, 2.826, 8.094], [-11.976, 5.758, 9.906], [-7.993, 5.645, 9.99], [-4.049, 5.69, 9.979], [-6.025, 1.27, 9.941], [-9.968, 1.306, 9.958], [-2.035, 1.272, 10.132], [-7.996, 4.119, 11.849], [-10.261, 2.718, 12.051], [-5.842, 2.598, 12.081], [-4.325, 4.69, 12.131], [-11.723, 4.854, 12.133], [-1.268, 1.41, 12.316], [-1.984, 4.038, 12.82], [-7.442, 5.249, 13.814], [-5.129, 0.525, 13.822], [-11.184, 0.681, 13.866], [-2.91, 1.529, 14.004], [-8.914, 1.475, 14.243], [-5.936, 2.406, 15.327], [-10.434, 4.519, 15.375], [-11.941, 2.504, 15.346], [-8.172, 3.492, 15.478], [-4.465, 4.424, 15.456], [-2.24, 3.396, 15.503], [-1.443, 5.291, 16.851], [-5.221, 0.6, 16.912], [-11.213, 0.627, 16.892], [-7.474, 5.322, 17.012], [-8.95, 1.61, 17.042], [-2.946, 1.555, 17.036], [-5.951, 2.44, 18.489], [-11.936, 2.454, 18.484], [-4.479, 4.474, 18.504], [-10.481, 4.501, 18.493], [-2.201, 3.468, 18.503], [-8.216, 3.464, 18.527], [-5.225, 0.607, 20.061], [-11.205, 0.62, 20.065], [-2.962, 1.597, 20.026], [-8.944, 1.624, 20.123], [-7.483, 5.303, 20.099], [-1.454, 5.324, 20.007], [-5.951, 2.452, 21.626], [-11.936, 2.462, 21.611], [-4.48, 4.477, 21.597], [-10.471, 4.494, 21.619], [-2.208, 3.463, 21.556], [-8.208, 3.476, 21.685]]}, "structure_relaxed_in_r2scan": {"lattice_angstrom": [[0.0, 5.714, 0.0], [-12.006, 0.0, 0.0], [1.826, 0.051, 39.809]], "species": ["Ge", "Ge", "Pt", "Pt", "Ge", "Ge", "Pt", "Ge", "Ge", "Ge", "Pt", "Ge", "Ge", "Pt", "Ge", "Pt", "In", "Ge", "P", "P", "In", "In", "P", "P", "P", "Ga", "P", "Ga", "Ga", "In", "In", "In", "P", "P", "P", "Ga", "P", "Ga", "P", "Ga", "P", "P", "In", "P", "In", "P", "In", "Ga", "P", "Ga", "P", "Ga", "P", "P", "In", "P", "In", "P", "In", "Ga", "P", "Ga", "P", "Ga", "P", "P", "In", "P", "In", "P", "In", "Ga", "P", "Ga", "P", "Ga", "P", "P", "P", "P", "In", "In", "In", "Ga", "Ga", "Ga", "P", "P", "P", "P", "In", "In", "P", "P", "Pt", "In", "Ge", "Pt", "Pt", "Ge", "Ge", "Ge", "Ge", "Ge", "Pt", "Ge", "Pt", "Ge", "Pt", "Pt", "Ge", "Ge", "Ge", "Ge", "Ge", "Ge", "Ge", "Pt", "Pt", "Pt", "Pt", "Ge", "Ge", "Ge", "Ge", "Ge", "Ge", "Ge", "Ge", "Pt", "Pt"], "cartesian_positions_angstrom": [[-4.784, 1.517, -16.889], [-3.284, 5.285, -16.86], [-7.036, 0.555, -16.672], [-1.038, 0.561, -16.688], [-10.774, 1.519, -16.659], [-9.286, 5.277, -16.656], [-4.037, 3.43, -15.441], [-0.352, 4.385, -15.221], [-6.352, 4.364, -15.226], [-7.849, 2.384, -15.123], [-10.089, 3.402, -15.194], [-1.8, 2.392, -15.116], [-4.856, 1.474, -14.115], [-7.066, 0.525, -13.728], [-3.401, 5.199, -13.735], [-1.087, 0.483, -13.668], [-10.643, 1.698, -13.053], [-9.858, 4.767, -13.177], [-7.788, 4.694, -12.066], [-0.072, 4.674, -12.096], [-1.737, 2.597, -12.005], [-6.21, 2.668, -11.977], [-3.927, 4.059, -11.771], [-10.022, 1.429, -10.282], [-5.98, 1.244, -9.917], [-8.057, 5.78, -9.971], [-1.971, 1.228, -9.908], [-11.927, 5.736, -9.945], [-3.964, 5.625, -9.943], [-10.002, 2.805, -8.102], [-6.016, 2.874, -7.991], [-1.987, 2.868, -7.992], [-8.037, 4.409, -8.013], [-11.969, 4.389, -7.993], [-3.998, 4.379, -7.94], [-8.004, 0.0, -6.003], [-10.005, 1.308, -6.003], [-4.002, 0.0, -6.003], [-6.003, 1.308, -6.003], [0.0, 0.0, -6.003], [-2.001, 1.308, -6.003], [-8.004, 4.406, -4.002], [-10.005, 2.857, -4.002], [-4.002, 4.406, -4.002], [-6.003, 2.857, -4.002], [0.0, 4.406, -4.002], [-2.001, 2.857, -4.002], [-8.004, 0.0, -2.001], [-10.005, 1.308, -2.001], [-4.002, 0.0, -2.001], [-6.003, 1.308, -2.001], [0.0, 0.0, -2.001], [-2.001, 1.308, -2.001], [-8.004, 4.406, 0.0], [-10.005, 2.857, 0.0], [-4.002, 4.406, 0.0], [-6.003, 2.857, 0.0], [0.0, 4.406, 0.0], [-2.001, 2.857, 0.0], [-8.004, 0.0, 2.001], [-10.005, 1.308, 2.001], [-4.002, 0.0, 2.001], [-6.003, 1.308, 2.001], [0.0, 0.0, 2.001], [-2.001, 1.308, 2.001], [-8.004, 4.406, 4.002], [-10.005, 2.857, 4.002], [-4.002, 4.406, 4.002], [-6.003, 2.857, 4.002], [0.0, 4.406, 4.002], [-2.001, 2.857, 4.002], [-8.004, 0.0, 6.003], [-10.005, 1.308, 6.003], [-4.002, 0.0, 6.003], [-6.003, 1.308, 6.003], [0.0, 0.0, 6.003], [-2.001, 1.308, 6.003], [-7.996, 4.414, 7.965], [-0.003, 4.37, 7.987], [-3.991, 4.393, 8.004], [-9.975, 2.866, 7.992], [-6.006, 2.872, 7.989], [-2.01, 2.823, 8.085], [-11.973, 5.754, 9.912], [-7.957, 5.649, 9.989], [-4.042, 5.697, 9.991], [-6.004, 1.297, 9.953], [-9.956, 1.289, 9.957], [-2.027, 1.283, 10.14], [-7.965, 4.118, 11.842], [-10.202, 2.713, 12.042], [-5.823, 2.6, 12.11], [-4.327, 4.702, 12.148], [-11.697, 4.795, 12.11], [-1.313, 1.457, 12.339], [-1.975, 4.087, 12.886], [-7.498, 5.263, 13.823], [-5.169, 0.525, 13.848], [-11.231, 0.605, 13.861], [-2.944, 1.528, 14.042], [-8.986, 1.5, 14.222], [-5.952, 2.426, 15.302], [-10.47, 4.458, 15.33], [-11.975, 2.475, 15.295], [-8.183, 3.485, 15.516], [-4.475, 4.42, 15.436], [-2.257, 3.379, 15.543], [-1.447, 5.3, 16.847], [-5.228, 0.585, 16.893], [-11.206, 0.605, 16.816], [-7.484, 5.308, 17.01], [-8.95, 1.583, 17.038], [-2.931, 1.513, 17.05], [-5.948, 2.453, 18.475], [-11.888, 2.429, 18.457], [-4.484, 4.446, 18.477], [-10.505, 4.519, 18.483], [-2.184, 3.452, 18.498], [-8.228, 3.45, 18.561], [-5.218, 0.601, 19.991], [-11.201, 0.608, 20.108], [-2.946, 1.56, 19.956], [-8.935, 1.584, 20.136], [-7.478, 5.322, 20.064], [-1.453, 5.348, 19.946], [-5.918, 2.455, 21.568], [-11.936, 2.487, 21.551], [-4.486, 4.474, 21.524], [-10.466, 4.454, 21.577], [-2.206, 3.461, 21.428], [-8.188, 3.473, 21.619]]}}], "notes_on_the_results": {"notes": ["the search could add or remove atoms at the chemical potentials given, as if from a reservoir, and the interface energy includes what that gained; had the two crystals been their only source, with pure elements left over or the alloy's proportions shifted, the same cells would give 0.66 J/m², or less if those elements reacted in turn"]}, "run_times": ["structure search with the learned potential PET-MAD, 5 runs (94 to 146 atoms): 496 to 792 s each on 16 vCPUs (AMD EPYC, Intel Xeon).", "r²SCAN relaxation in our DFT code, 2 runs (126 to 131 atoms): 144 to 223 s each on 16 vCPUs (AMD EPYC).", "r²SCAN single point in our DFT code (126 atoms): 878 s on 16 vCPUs (AMD EPYC).", "r²SCAN single point in our DFT code (131 atoms): 124 s on 16 vCPUs (AMD EPYC)."]}